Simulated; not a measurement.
{"formula": "LiMnAsO4", "space_group": "Pnma", "property": "orbital make-up of the electronic states", "method": {"name": "r²SCAN+U (U = 1.7 eV on Mn), with Löwdin's projections of the states", "program": "our DFT code", "known_error": "In our tests on eleven compounds of Cr to Ni, VASP's U, which acts on other orbitals than our DFT code's, gave the d states 1 to 9 points more of the valence edge, in one made the lowest empty state another band's, and moved the d states' centre up by up to 0.4 eV and the anion's p down by up to 0.6 in the five where those were compared, while another choice of orbitals often changes a share by 10 to 60% of itself."}, "notes": ["Our DFT code projects the states on free atoms' orbitals, made orthogonal by Löwdin's method, and our own script averages over energy, so counts and shares are approximate.", "A shell's centre is the mean energy of the middle 80% of its filled states, over all its element's atoms, and its marks are the means around their 10% and 90% points. Its count includes its share of the bonds, so a formally empty shell has one too.", "What a shell has below the lowest energy that is counted, as in the 2s bands of N, O and F, is left out, so its count can be short.", "Energies are from the valence-band top, and states are counted down to −12 eV, or −17 for As 4s. A shell may have gaps between its marks, so its centre is a mean and needn't be a level. Weight in a distant band can pull a mark far out, and the centre too.", "The U lowers the filled states of the shell that it acts on and raises the empty ones, so these figures depend on its size.", "The shares of the highest filled and the lowest empty state are means over any states that are degenerate with them. Those within 0.3 eV can differ, since a flatter band nearby can outweigh that state.", "The remaining notes are on the crystal's structure and ground state.", "In our tests on oxides of divalent Mn or Ni, the gap in r²SCAN with a U was mostly too narrow, by up to 1.8 eV.", "r²SCAN+U can choose the wrong magnetic order, or give one to a crystal that really has none."], "caution": "Some of these results are doubtful; see the notes after them.", "structure": {"cell": {"a": 10.734, "b": 6.164, "c": 4.916}, "sites": [["Li", "4a", 0, 0, 0], ["Mn", "4c", 0.2229, 0.25, 0.484], ["As", "4c", 0.41, 0.25, 0.9249], ["O", "4c", 0.0538, 0.25, 0.7169], ["O", "4c", 0.407, 0.25, 0.2657], ["O", "8d", 0.1639, 0.5358, 0.2753]], "relaxed_in": "r²SCAN+U (U = 1.7 eV on Mn)", "starting_structure": "a calculated one from the Materials Project"}, "values": {"filled_shells": {"Mn 3d": {"electrons_per_atom": 5.2, "centre_eV": -2.05, "lower_mark_eV": -4.6, "upper_mark_eV": -0.2}, "As 4s": {"electrons_per_atom": 0.5, "centre_eV": -9.46, "lower_mark_eV": -9.6, "upper_mark_eV": -8.7}, "As 4p": {"electrons_per_atom": 1.2, "centre_eV": -5.97, "lower_mark_eV": -6.7, "upper_mark_eV": -4.1}, "O 2p": {"electrons_per_atom": 5.1, "centre_eV": -3.74, "lower_mark_eV": -6.8, "upper_mark_eV": -1.8}}, "shares_within_0.3_eV_of_the_valence_band_top_percent": {"Mn 3d": 56, "O 2p": 39, "As 4p": 1, "the rest": 4}, "shares_within_0.3_eV_of_the_conduction_band_bottom_percent": {"O 2p": 18, "As 4s": 14, "Mn 3d": 1, "As 4p": 1, "the rest": 66}, "shares_of_the_highest_filled_state_percent": {"Mn 3d": 54, "O 2p": 41, "the rest": 4}, "shares_of_the_lowest_empty_state_percent": {"O 2p": 15, "As 4s": 13, "Mn 3d": 1, "As 4p": 1, "the rest": 70}}, "ground_state": {"method": "r²SCAN+U", "program": "our DFT code", "energy_above_hull_meV_per_atom": 0, "magnetic_order": "antiferromagnetic"}, "notes_on_the_results": {"notes": ["The rest of the states lies in shells that aren't named, such as most elements' outer s, or in no orbital, as between the atoms. At the conduction-band bottom it is so large that the named shells are a poor description. Most metals' empty p shells aren't projected on, so their neighbours' counts and shares take in part of that weight."]}, "run_times": {"this_property": ["Our DFT code, r²SCAN+U single point with density of states (28 atoms, 60 k-points, 594-point k-mesh for the density of states, spin-polarised): 2.9 min on 16 vCPUs (AMD EPYC)."]}}